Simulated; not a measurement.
{"formula": "C10H10CuN4O6", "space_group": "P2_1/c", "property": "orbital make-up of the electronic states", "method": {"name": "r²SCAN+rVV10, with Löwdin's projections of the states", "program": "our DFT code", "known_error": "In our tests on 61 crystals, our DFT code and VASP agreed within 0.05 eV on a centre and 1 point on a share nine times in ten, but another choice of orbitals often changes a share by 10 to 60% of itself, and typically moves a centre by 0.1 eV, or by 0.3 for an early metal's d and 0.7 for a metal's p."}, "notes": ["Our DFT code projects the states on free atoms' orbitals, made orthogonal by Löwdin's method, and our own script averages over energy, so counts and shares are approximate.", "A shell's centre is the mean energy of the middle 80% of its filled states, over all its element's atoms, and its marks are the means around their 10% and 90% points. Its count includes its share of the bonds, so a formally empty shell has one too.", "What a shell has below the lowest energy that is counted, as in the 2s bands of N, O and F, is left out, so its count can be short.", "Energies are from the valence-band top, and states are counted down to −12 eV. A shell may have gaps between its marks, so its centre is a mean and needn't be a level. Weight in a distant band can pull a mark far out, and the centre too.", "The shares of the highest filled and the lowest empty state are means over any states that are degenerate with them. Those within 0.3 eV can differ, since a flatter band nearby can outweigh that state.", "The rest of the states lies in shells that aren't named, such as most elements' outer s, or in no orbital, as between the atoms. Most metals' empty p shells aren't projected on, so their neighbours' counts and shares take in part of that weight.", "The remaining notes are on the crystal's structure and ground state.", "r²SCAN binds monovalent Cu in oxides too weakly against divalent Cu and the metal, by about 0.1 eV for each Cu atom in our test against measurement. So it makes Cu₂O unstable against CuO and Cu, though the real one is stable.", "Without a U, the gap in r²SCAN+rVV10 of a compound with moments on an open d shell can be several times too narrow.", "r²SCAN+rVV10 can choose the wrong magnetic order, or give one to a crystal that really has none."], "caution": "The crystal's structure or ground state is in some doubt; see the notes after the results.", "structure": {"cell": {"a": 5.311, "b": 11.454, "c": 9.471, "beta": 103.28}, "sites": [["Cu", "2a", 0, 0, 0], ["C", "4e", 0.0004, 0.2301, 0.0903], ["C", "4e", 0.0556, 0.1515, 0.6074], ["C", "4e", 0.1831, 0.6665, 0.3364], ["C", "4e", 0.2237, 0.1063, 0.5302], ["C", "4e", 0.3253, 0.1817, 0.4424], ["O", "4e", 0.2082, 0.5573, 0.3647], ["O", "4e", 0.2953, 0.7208, 0.2562], ["O", "4e", 0.3483, 0.5383, 0.7072], ["N", "4e", 0.1097, 0.1631, 0.0057], ["N", "4e", 0.2711, 0.2046, 0.9316], ["H", "4e", 0.0308, 0.5987, 0.8215], ["H", "4e", 0.2775, 0.015, 0.5376], ["H", "4e", 0.3586, 0.6229, 0.7176], ["H", "4e", 0.4548, 0.1528, 0.376], ["H", "4e", 0.5059, 0.5146, 0.6782]], "relaxed_in": "r²SCAN+rVV10", "starting_structure": "a measured one from the Crystallography Open Database"}, "values": {"filled_shells": {"Cu 3d": {"electrons_per_atom": 9.2, "centre_eV": -2.14, "lower_mark_eV": -4.5, "upper_mark_eV": -0.4}, "C 2p": {"electrons_per_atom": 2.3, "centre_eV": -5.76, "lower_mark_eV": -9.1, "upper_mark_eV": -2.5}, "O 2p": {"electrons_per_atom": 4.8, "centre_eV": -4.08, "lower_mark_eV": -8.0, "upper_mark_eV": -1.5}, "N 2p": {"electrons_per_atom": 3.0, "centre_eV": -4.85, "lower_mark_eV": -8.8, "upper_mark_eV": -1.6}, "H 1s": {"electrons_per_atom": 0.5, "centre_eV": -6.8, "lower_mark_eV": -8.9, "upper_mark_eV": -4.2}}, "shares_within_0.3_eV_of_the_valence_band_top_percent": {"Cu 3d": 47, "O 2p": 28, "N 2p": 13, "C 2p": 3, "H 1s": 1, "the rest": 8}, "shares_within_0.3_eV_of_the_conduction_band_bottom_percent": {"Cu 3d": 47, "N 2p": 17, "O 2p": 14, "C 2p": 13, "the rest": 8}, "shares_of_the_highest_filled_state_percent": {"Cu 3d": 61, "O 2p": 30, "N 2p": 3, "C 2p": 1, "the rest": 4}, "shares_of_the_lowest_empty_state_percent": {"Cu 3d": 61, "O 2p": 15, "N 2p": 12, "C 2p": 3, "the rest": 9}, "other_spins_edge_below_the_valence_band_top_eV": 0.19, "other_spins_edge_above_the_conduction_band_bottom_eV": 0.21, "top_and_bottom_have_opposite_spins": false}, "ground_state": {"method": "r²SCAN+rVV10", "program": "our DFT code", "energy_above_hull_meV_per_atom": 250, "magnetic_order": "ferromagnetic", "kind_of_order_is_decided_in_this_method": false}, "notes_on_the_results": {"notes": ["The remaining notes are on the crystal's structure and ground state.", "The magnetic order is undecided, since the lowest states are too close to rank with confidence."]}, "run_times": {"this_property": ["Our DFT code, r²SCAN+rVV10 single point with density of states (62 atoms, 45 k-points, 330-point k-mesh for the density of states, spin-polarised): 5.0 min on 16 vCPUs (Intel Xeon)."]}}